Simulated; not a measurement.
{"property": "XPS core-level shifts at a defect", "host": "α-Al₂O₃", "formula": "Al2O3", "space_group": "R-3c", "defect": "La on a site of Al next to a vacancy of O", "symbol": "La_Al–v_O(0)", "charge": 0, "series": ["Core-level shifts of the host's atoms around a guest on a site of Al next to a vacancy of O in α-Al₂O₃"], "method": "Every value is calculated by DFT, and not measured, in the plane-wave PAW program VASP 6.6.1. The cell has 190 sites, on a lattice from r²SCAN in our DFT code, with one mean-value k-point, a cutoff of 410 eV and the PAW files Al_GW, La and O. The start is the lowest state of this charge in an earlier search of many sites, shapes and spins, in r²SCAN and HSE06. Its relaxation is in the meta-GGA r²SCAN, as a closed shell. That state's bonds, charges and core levels are used to choose at most three atoms, within 5.5 Å of the defect. On that structure, r²SCAN, the screened hybrid HSE06 and the GGA PBEsol give each one's binding energy as the difference of two total energies (ΔSCF), without and with a whole core hole. Its electron leaves the cell, the valence electrons relax, and the atoms and the other core electrons are held. The hole has no spin, and there is no spin–orbit coupling. Such an energy holds a constant of the PAW file, so only its shift is given, from a reference in the same supercell. Our own code aligns each cell with the perfect one by its far atoms' core levels, and takes out the potential of a charged defect's images, as Kumagai and Oba's point charges (Phys. Rev. B 89, 195205) in the crystal's calculated static permittivity. Bader charges are from critic2, with the smooth valence density summed in the whole density's basins, so they can differ from all-electron ones. The warm-ups start from neutral atoms' density, which in a charged cell draws a harmless warning from VASP's mixer (BRMIX).", "definitions": "A positive shift is to a higher binding energy. It's that between two peaks of one sample, with one Fermi level, in the limit of few defects. A defect that moves the Fermi level also moves all the peaks together, which isn't counted. A charged defect's own potential is counted, with no screening by free carriers or by a nearby defect of the other sign. The initial-state part is from the Kohn–Sham core level in the ground state, and the screening part is the rest, which is negative where the electrons screen the hole better than at the reference. The final state is the one that an SCF with a closed shell reached, and there are no satellites, widths or intensities. Few atoms lie beside a dilute defect, so a shift doesn't show that its peak could be seen. A small v is a vacancy.", "lab_check": "This method missed its lab check, whose mark was a mean miss of 25%. On 36 shifts of a host's atom with one or two known bonds changed, r²SCAN's mean miss was 0.63 eV, or 56% of the measured shifts' mean size (59% in HSE06 and 52% in PBEsol). Of the 34 that were measured at 0.3 eV or more, it gave 33 the right sign and 1 almost no shift, but it gave the smaller shift of Si–H in silicon the wrong sign. All are lines of O, C, Si, Ge or As, so no metal's line was checked, and none was measured at a lone defect in a bulk crystal. They are of the same bond at a surface, at an interface or in a film, where its strain, screening and charge differ. Our shift was too large in 13 of the 14 where our defect was charged (mostly O–H), and too small in 15 of the 22 where it was neutral. On 6 shifts between two forms of a guest, mostly in heavily doped or implanted samples, r²SCAN's mean miss was 2.55 eV (89%), with every sign right. Most of that miss is from two shifts in SiO₂ between forms of opposite charge, which it made about 2.5 times too large.", "known_error": "In our tests in r²SCAN, a cell about twice as large moved 35 shifts at 16 charged defects by a mean 0.02 eV (1.5% of their mean size) and at most 0.08, and 12 shifts at 6 neutral ones by a mean 0.04 eV (6%) and at most 0.15, at a deep defect in silicon. A cutoff of 600 eV with harder PAW files for the light elements moved 20 shifts by a mean 0.01 eV (0.7%). Like atoms' core levels in the perfect cells differ by up to 0.04 eV, and mostly by under 0.01, so a shift of under 0.1 eV means little. Searching 61 defects again, with three times the random moves, found a lower state at 7 of their 183 stable charges (4%).", "notes": ["Any electrons in the empty site are counted in its neighbours' Bader charges, and can be shared out unevenly among like atoms, so only their sum is reliable.", "La's own line isn't given, as charge that falls into its 4f shell splits that line.", "In our tests on a few gas molecules, the frozen core of this PAW file for Al put two Al 2p shifts a mean 0.15 eV (12%) off all-electron ΔSCF's in PySCF."], "lines": [{"line": "O 1s", "atom": "O10", "which": "the O whose bonds the defect changes most, or one of several such, which is on or near a site of its own, 2.6 Å from the nearest part of the defect", "neighbours_in_r²SCAN": "3 Al at 1.83 to 1.92 Å and 1 La at 2.58 Å", "Bader_charge_in_r²SCAN_e": -1.63, "against": "the line of O in the perfect crystal", "shift_eV": {"r²SCAN": -0.68, "HSE06": -0.67, "PBEsol": -0.65}, "agreement_between_methods": "The three methods agree on the sign. They span 0.03 eV, or 5% of their mean size.", "parts_in_r²SCAN_eV": {"initial_state": -0.54, "screening": -0.14}, "alignment_and_images_included_in_r²SCAN_eV": 0.11, "reference_sites_in_r²SCAN": [{"neighbours": "4 Al at 1.86 to 1.97 Å", "Bader_charge_e": -1.67}]}, {"line": "Al 2p", "atom": "Al2", "which": "the Al whose bonds the defect changes most, or one of several such, which is on or near a site of its own, 1.9 Å from the nearest part of the defect", "neighbours_in_r²SCAN": "5 O at 1.83 to 2.03 Å", "Bader_charge_in_r²SCAN_e": 1.54, "against": "the line of Al in the perfect crystal", "shift_eV": {"r²SCAN": -1.01, "HSE06": -0.95, "PBEsol": -0.9}, "agreement_between_methods": "The three methods agree on the sign. They span 0.11 eV, or 12% of their mean size.", "parts_in_r²SCAN_eV": {"initial_state": -0.29, "screening": -0.72}, "alignment_and_images_included_in_r²SCAN_eV": 0.11, "reference_sites_in_r²SCAN": [{"neighbours": "6 O at 1.86 to 1.97 Å", "Bader_charge_e": 2.51}]}, {"line": "O 1s", "atom": "O12", "which": "of the O at and around the defect, the one with the largest positive initial-state shift, which is on or near a site of its own, 2.6 Å from the nearest part of the defect", "neighbours_in_r²SCAN": "4 Al at 1.88 to 2.10 Å and 1 La at 2.78 Å", "Bader_charge_in_r²SCAN_e": -1.67, "against": "the line of O in the perfect crystal", "shift_eV": {"r²SCAN": -0.02, "HSE06": -0.01, "PBEsol": -0.02}, "agreement_between_methods": "The three methods agree that it's within 0.1 eV of zero. They span 0.01 eV.", "parts_in_r²SCAN_eV": {"initial_state": 0.33, "screening": -0.35}, "alignment_and_images_included_in_r²SCAN_eV": 0.11, "reference_sites_in_r²SCAN": [{"neighbours": "4 Al at 1.86 to 1.97 Å", "Bader_charge_e": -1.67}]}], "structure_in_r²SCAN": {"shape": "One La lies 0.61 Å from a 6-fold site of Al, with 10 O at 2.16 to 3.01 Å. A 4-fold site of O is empty, 1.52 Å from the La.", "largest_force_eV_per_Å": 0.01, "triplet_above_the_closed_shell_at_this_structure_and_k_point_eV": 2.04, "nearest_and_most_shifted_atoms": {"columns": "atom, x, y and z (Å from the defect's middle), Bader charge (e), and initial-state shift (eV; Al 2p and O 1s) from its own site in the perfect crystal, or for one of the defect's own atoms from its reference", "rows": ["La1 0.421 0.622 -0.127 +1.78 –", "Al2 0.418 -2.081 0.984 +1.54 -0.29", "Al3 -1.882 -0.728 1.420 +2.37 -0.23", "Al4 -1.969 -0.681 -1.253 +2.44 -0.04", "O5 2.563 0.645 0.144 -1.57 -0.37", "O6 -0.441 2.585 0.148 -1.58 -0.35", "O7 -1.045 0.685 -2.101 -1.62 -0.35", "O8 1.310 -0.562 -2.103 -1.62 -0.42", "O9 -2.572 0.643 0.107 -1.69 +0.28", "O10 1.226 2.083 -2.097 -1.63 -0.54", "O11 -2.678 -1.927 0.101 -1.71 +0.06", "O12 -1.099 0.850 2.186 -1.67 +0.33", "O13 1.223 -0.682 2.212 -1.67 +0.29", "O14 -0.981 -2.051 2.365 -1.70 +0.01", "O15 -1.155 -2.131 -2.037 -1.69 +0.11", "O16 2.127 -1.851 0.120 -1.67 +0.14", "O17 4.445 -0.703 0.103 -1.67 -0.30", "O18 -0.213 4.889 0.112 -1.66 -0.33"]}, "primitive_cell_Å": ["-4.7596 0.0000 0.0000", "2.3798 -4.1219 0.0000", "-2.3798 1.3740 4.3321"], "supercell_matrix": [[-2, -3, -1], [0, 2, -1], [3, 0, -1]], "nearest_image_Å": 12.7}, "run_times": ["r²SCAN relaxation in VASP, with core levels and a triplet's single point (189 atoms): 509 s on 16 vCPUs (AMD EPYC).", "r²SCAN relaxation of the perfect cell in VASP, with core levels and Bader charges (190 atoms): 284 s on 16 vCPUs (AMD EPYC).", "r²SCAN single point in VASP, and its Bader charges in critic2, 2 runs (189 to 190 atoms): 190 to 226 s each on 16 vCPUs (AMD EPYC).", "r²SCAN single points without a core hole and with each, in VASP, from a semilocal warm-up, 3 runs (189 to 190 atoms): 305 to 925 s each on 16 vCPUs (AMD EPYC).", "HSE06 single point without a core hole, in VASP, from a semilocal warm-up, 2 runs (189 to 190 atoms): 979 to 1,332 s each on 16 vCPUs (AMD EPYC).", "HSE06 single point with a core hole, in VASP, from a semilocal warm-up, 5 runs (189 to 190 atoms): 1,090 to 1,448 s each on 16 vCPUs (AMD EPYC, Intel Xeon).", "PBEsol single points without a core hole and with each, in VASP, from a semilocal warm-up, 3 runs (189 to 190 atoms): 177 to 455 s each on 16 vCPUs (AMD EPYC).", "PBEsol single point without a core hole, in VASP, from a semilocal warm-up (190 atoms): 63 s on 16 vCPUs (Intel Xeon)."]}